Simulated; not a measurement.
{"formula": "ZnRu2O6", "space_group": "P4_2/mnm", "property": "electric field gradients and quadrupole couplings", "method": {"name": "r²SCAN", "program": "dft", "known_error": "In our tests on 74 crystals, none a known magnet or with a U, 83 quadrupole couplings lay typically 10% from the measured ones, but small ones can be far off, and in four salts with nearly degenerate d orbitals Fe's Mössbauer splittings were mostly 1.6 to 3 times too large."}, "notes": ["The gradients are for atoms at rest. Vzz is the tensor's principal value of largest size. A coupling is the size of eQVzz/h, for the isotope's tabulated quadrupole moment Q (Stone, IAEA, INDC(NDS)-0833, 2021). A site's number counts its element's sites in the structure's order.", "The gradients are those of the magnetic state, whose order, uneven filling of the orbitals or slight distortion can give a site a gradient or an asymmetry that the structure's symmetry forbids. Where it makes a site's atoms differ, the largest is given. An NQR line leaves out the hyperfine field of that order, which would split it.", "The remaining notes are on the crystal's structure and ground state.", "r²SCAN can choose the wrong magnetic order, or give one to a crystal that really has none."], "caution": "Some of these results are doubtful; see the notes after them.", "structure": {"cell": {"a": 4.592, "c": 9.074}, "sites": [["Zn", "2a", 0, 0, 0], ["Ru", "4e", 0, 0, 0.3296], ["O", "4f", 0.3165, 0.3165, 0], ["O", "8j", 0.2983, 0.2983, 0.3247]], "relaxed_in": "r²SCAN", "starting_structure": "a guess, made by putting other elements into another crystal's structure, and relaxing or resizing it with learned potentials"}, "values": {"sites": {"Zn": {"Vzz_1e21_V_per_m2": -1.28, "asymmetry": 0.59, "Vzz_axis": "along c", "isotope": "67Zn", "quadrupole_coupling_size_MHz": 3.78, "highest_NQR_line_MHz": 1.07}, "Ru": {"Vzz_1e21_V_per_m2": -2.81, "asymmetry": 0.97, "isotope": "101Ru", "quadrupole_coupling_size_MHz": 31.3, "highest_NQR_line_MHz": 8.32}, "O1": {"Vzz_1e21_V_per_m2": -7.2, "asymmetry": 0.05, "isotope": "17O", "quadrupole_coupling_size_MHz": 4.46, "highest_NQR_line_MHz": 1.34}, "O2": {"Vzz_1e21_V_per_m2": -7.29, "asymmetry": 0.89, "isotope": "17O", "quadrupole_coupling_size_MHz": 4.51, "highest_NQR_line_MHz": 1.21}}}, "ground_state": {"method": "r²SCAN", "program": "dft", "energy_above_hull_meV_per_atom": 0, "magnetic_order": "antiferromagnetic"}, "notes_on_the_results": {"notes": ["Where the asymmetry is near 1, Vzz's sign and axis say little.", "The remaining notes are on the crystal's structure and ground state.", "Without a U, the gap in r²SCAN of a compound with moments on an open d shell can be several times too narrow.", "The ground state leaves out spin–orbit coupling, which is strong on Ru, and can change or remove the moments, and with them the order and any gap."]}, "run_times": {"this_property": ["r²SCAN single point with electric field gradients (18 atoms, 192 k-points, spin-polarised): 56 s on 4 vCPUs (AMD EPYC)."]}}